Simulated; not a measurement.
{"formula": "TiTa6Rh", "space_group": "Amm2", "property": "relaxed structure and formation energy", "method": {"name": "r²SCAN", "program": "dft", "known_error": "On alloys and other crystals with few anions or none in our tests, it missed measured formation enthalpies by 0.05 eV per atom and volumes by 1.5% on average. Its competing phases and elements may have used any of our builds. Put on one zero, their energies agreed within 0.13 meV per atom in nine of ten, but about one magnetic run in fifty ended in another state."}, "notes": ["A learned potential took the relaxation's first steps, and DFT finished it. No distortion of lower symmetry was looked for, except any that an order of spins or orbitals brings, so the crystal may be unstable against one.", "The values with spin–orbit coupling rest on a further run, with no atom moved. All the others leave it out.", "The hull is built from a list of measured and predicted phases of these elements, in the same method. Most of those were relaxed by a learned potential and then loosely by DFT, which in a few left the potential's cell as it was.", "In our tests the cohesive energies of 22 transition metals missed by 0.4 eV per atom on average, and a compound carries its elements' errors in proportion.", "The states at the Fermi level are averaged over about 0.1 eV.", "A label such as Ta1 counts that element's sites, in the structure's order.", "The formation energy is relative to ω-Ti (lower in r²SCAN than its usual form), bcc Ta and fcc Rh.", "Our list of phases has no other structure of this formula, so none was compared."], "values": {"formation_energy_eV_per_atom": -0.186, "energy_above_hull_meV_per_atom": 36, "cohesive_energy_eV_per_atom": 7.42, "band_gap_eV": 0.0, "states_at_fermi_level_per_eV_per_atom": 0.88, "unenhanced_sommerfeld_coefficient_mJ_per_K2_per_mol_of_atoms": 2.07, "density_g_per_cm3": 14.92, "volume_Å3_per_atom": 17.2, "magnetic_order": "none", "formation_energy_with_spin_orbit_eV_per_atom": -0.189, "band_gap_with_spin_orbit_eV": 0.0, "states_at_fermi_level_with_spin_orbit_per_eV_per_atom": 0.9, "dimensions_of_bonding": 3, "is_polar": true, "nearest_neighbours_Å": {"Ti–Rh": 2.74, "Ta–Rh": 2.79, "Ta–Ta": 2.8}, "neighbours": {"Ti": "2 Rh at 2.74 Å, 10 Ta at 2.83 to 3.33 Å and 2 Ti at 3.27 Å", "Ta1": "2 Rh at 2.79 Å and 12 Ta (6 at 2.82 to 2.85 and 6 at 3.21 to 3.28 Å)", "Ta2": "12 Ta (6 at 2.85 and 6 at 3.24 to 3.27 Å) and 2 Ti at 2.85 Å", "Ta3": "2 Rh at 2.80 Å, 10 Ta (6 at 2.80 to 2.85 and 4 at 3.21 to 3.28 Å) and 2 Ti at 3.16 and 3.33 Å", "Ta4": "10 Ta (6 at 2.80 to 2.82 and 4 at 3.24 to 3.27 Å), 2 Ti at 2.83 Å and 2 Rh at 3.24 and 3.25 Å", "Rh": "2 Ti at 2.74 Å and 10 Ta (6 at 2.79 to 2.80 and 4 at 3.24 to 3.25 Å)"}, "shortest_distances_of_other_pairs_Å": {"Rh–Rh": 3.27}, "lowest_mixture_of_other_formulas": [{"formula": "Ta", "space_group": "P-42_1m", "share_of_atoms": 0.438, "formation_energy_eV_per_atom": -0.01, "lies_below_the_elements_reference": true, "structure_is_from": "the Materials Project"}, {"formula": "Ta5Rh", "space_group": "C2/m", "share_of_atoms": 0.375, "formation_energy_eV_per_atom": -0.247, "structure_is_from": "Alexandria"}, {"formula": "Ti2Rh", "space_group": "I4/mmm", "share_of_atoms": 0.188, "formation_energy_eV_per_atom": -0.667, "structure_is_from": "the Materials Project"}], "energy_above_that_mixture_meV_per_atom": 36}, "structure": {"cell": {"a": 3.267, "b": 9.215, "c": 9.142}, "sites": [["Ti", "2a", 0, 0, 0], ["Ta", "2a", 0, 0, 0.488], ["Ta", "2b", 0.5, 0, 0.7441], ["Ta", "4d", 0, 0.2467, 0.2408], ["Ta", "4e", 0.5, 0.2493, 0.492], ["Rh", "2b", 0.5, 0, 0.2407]], "relaxed_in": "r²SCAN", "before_relaxation": {"source": "a calculated one from the Alexandria database", "space_group": "Amm2", "cell": {"a": 3.28, "b": 9.256, "c": 9.203}, "sites": [["Ti", "2a", 0, 0, 0], ["Ta", "2a", 0, 0, 0.4904], ["Ta", "2b", 0.5, 0, 0.7459], ["Ta", "4d", 0, 0.2471, 0.2421], ["Ta", "4e", 0.5, 0.2499, 0.4934], ["Rh", "2b", 0.5, 0, 0.2421]]}}, "notes_on_the_results": {"notes": ["No lower state came from starting with parallel or opposed spins."]}, "run_times": {"relaxation_and_ground_state": ["The learned potential PET-MAD, first guess at the structure, which DFT may not use (8 atoms): 10 s on 4 vCPUs (Intel Xeon).", "r²SCAN single point, 17 runs (8 atoms): from 11 s (224 k-points, light settings) to 26 s (640 k-points) on 4 vCPUs (AMD EPYC), summing to 5.5 min.", "r²SCAN single point, 4 runs (16 atoms, spin-polarised, light settings): from 17 s (144 k-points) to 23 s (128 k-points) on 16 vCPUs (AMD EPYC), summing to 81 s.", "r²SCAN relaxation (8 atoms, 256 k-points, 6 steps): 11 s on 16 vCPUs (AMD EPYC).", "r²SCAN single point with band energies (8 atoms, 324 k-points, bands at 247 k-points): 14 s on 16 vCPUs (AMD EPYC).", "r²SCAN single point with density of states (8 atoms, 225 k-points, 1,800-point k-mesh for the density of states): 10 s on 16 vCPUs (AMD EPYC).", "r²SCAN+SOC single point with density of states (8 atoms, 225 k-points, 1,800-point k-mesh for the density of states): 37 s on 16 vCPUs (AMD EPYC).", "Together these used 63 vCPU-minutes."]}}